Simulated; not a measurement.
{"formula": "SiO2", "space_group": "C222_1", "property": "refractive index and optical absorption", "method": {"name": "r²SCAN by independent particles, moved to HSE06's gap, without excitons, local fields, phonons or spin–orbit coupling", "program": "dft", "known_error": "In our tests on 54 crystals with direct gaps over 1.2 eV, it missed the refractive index measured below the gap by 3% on average, while Abbe numbers were about a quarter too high, and absorption near the edge was often only half the measured."}, "notes": ["The onsets share the error of HSE06's gap. In our tests on 19 crystals other than halides to which it gave over 6 eV, HSE06 missed the measured gap, mostly an edge of absorption, by 0.65 eV on average, and was usually too narrow.", "The remaining notes are on the crystal's structure and ground state.", "The gap in r²SCAN is typically 20 to 30% too narrow, by our tests."], "caution": "The crystal's structure or ground state is in some doubt; see the notes after the results.", "values": {"refractive_index_at_long_wavelengths": 1.45, "electronic_permittivity": 2.11, "refractive_index_at_589_nm": 1.46, "birefringence_at_long_wavelengths": 0.004, "birefringence_at_589_nm": 0.004, "abbe_number": 90, "onset_of_direct_absorption_at_1_per_μm_eV": 9.2, "onset_above_band_gap_eV": 1.71, "onset_of_direct_absorption_at_10_per_μm_eV": 9.56, "direct_absorption_at_589_nm_per_μm": 0, "efficiency_of_an_ideal_solar_cell_0.5_μm_thick_by_direct_absorption_percent": 0.0}, "measured": ["Measured on SiO2 (amorphous): electronic permittivity 2.13.", "Measured on SiO2 (amorphous): electronic permittivity 2.098 (extrapolated from visible refractive index, refractive index dispersion).", "Measured on SiO2 (α-quartz, P3121): electronic permittivity 2.4.", "Measured on SiO2 (quartz, P3121): refractive index 1.542 (single crystal, at 589.3 nm, birefringent).", "Measured on SiO2 (amorphous): refractive index 1.46 (infrared).", "Measured on SiO2 (quartz, P3121): refractive index 1.553 (at 589.3 nm, 293 K).", "Measured: size of the birefringence 0.004 (α-tridymite, at 589 nm).", "Measured: size of the birefringence 0.003 (α-tridymite, at 589 nm)."], "structure": {"cell": {"a": 4.933, "b": 8.821, "c": 8.208}, "sites": [["Si", "8c", 0.0907, 0.1639, 0.4372], ["O", "4a", 0.809, 0, 0], ["O", "4b", 0, 0.1543, 0.25], ["O", "8c", 0.1608, 0.2182, 0.9514]], "relaxed_in": "r²SCAN", "starting_structure": "a calculated one from the Materials Project"}, "ground_state": {"method": "r²SCAN", "program": "dft", "energy_above_hull_meV_per_atom": 9, "magnetic_order": "none"}, "notes_on_the_results": {"notes": ["Every transition is moved up by 1.16 eV, which makes the least direct gap 7.49 eV, as in HSE06. That is also its band gap.", "The transition across r²SCAN's least direct gap, at Γ, is forbidden or nearly so: its Kane energy 2|p|²/m is under 0.01 eV. The first transition at that point whose mean Kane energy is 1 eV or more lies 1.77 eV higher.", "Direct absorption that is under 1 per μm, but can still matter in a thick piece, begins at the least direct gap of 7.49 eV.", "The polarisations' onsets lie close together: their spread, from where one reaches 1 per μm to where all do, is 0.05 eV.", "Up to 14 eV, the mean ε₂, smoothed, has a peak of 2.8 at 12.2 eV.", "The remaining notes are on the crystal's structure and ground state.", "The crystal's relaxation began in space group P2_1 with 12 atoms in the primitive cell, and ended within 0.03 Å of the higher symmetry of space group C222_1.", "The crystal lies 9 meV per atom above another structure of this formula, a measured one (COD 9005017) in space group P3_221."]}, "run_times": {"this_property": ["HSE06 single point with band energies (12 atoms, 32 k-points, bands at 1 k-point): 20 s on 16 vCPUs (Intel Xeon).", "r²SCAN single point with independent-particle optics, 2 runs (12 atoms, 108 k-points): 27 s (1 k-point for the optics, 26 empty bands) and 6.3 min (41 empty bands) on 4 vCPUs (Intel Xeon).", "Together these used 33 vCPU-minutes."]}}